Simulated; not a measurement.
{"formula": "Y3InO", "space_group": "Pm-3m", "property": "surface energy and work function", "of": {"face": "(1 1 0)", "termination": "half a plane of Y, with YInO at 1.69 Å beneath it as cut"}, "method": {"name": "r²SCAN on a slab", "program": "dft", "known_error": "In our r²SCAN tests, work functions were 0.2 eV too low on average and up to 0.7 (37 faces of 16 crystals), and five elements' mean surface energies within 21% of measurement; compounds' are untested."}, "notes": ["The surface stress is rough: in our test on one face of a metal, it went from 0.8 to 1.9 N/m with the mesh and the thickness.", "The cut leaves half of one plane on each side, and a face that ends in a whole plane can have very different values.", "The cut breaks 18.6 Y–In (3.37 Å), 18.6 Y–Y (3.37 Å) and 6.2 Y–O (2.39 Å) bonds per nm², for the two new faces together.", "The slab is bare and stoichiometric. A learned potential (PET-OMat) chose its cut and starting positions, from which r²SCAN relaxed it. A reconstruction may have been missed, and no other thickness was tried."], "values": {"surface_energy_J_per_m2": 1.19, "work_function_eV": 3.1, "tensile_surface_stress_averaged_over_directions_N_per_m": 0.7, "outer_atoms_move_out_from_slab_middle_A": {"Y": -0.03}}, "structure": {"cell": {"a": 4.771}, "sites": [["Y", "3c", 0, 0.5, 0.5], ["In", "1a", 0, 0, 0], ["O", "1b", 0.5, 0.5, 0.5]], "relaxed_in": "r²SCAN", "starting_structure": "a calculated one, made by putting other elements into a structure from the Materials Project or the Crystallography Open Database and relaxing it with the learned potential PET-OMat", "slab": {"atoms": 50, "thickness_A": 16.9, "surface_cell": {"a": 6.75, "b": 9.54, "gamma": 90.0}}}, "ground_state": {"method": "r²SCAN", "program": "dft", "energy_above_hull_meV_per_atom": 14, "magnetic_order": "none"}, "notes_on_the_results": {"notes": ["Another cut of this face gives 1.26 J/m², as the mean of its two sides."]}, "run_times": {"this_property": ["The learned potential PET-OMat, first guess at the structure, which DFT may not use (5 atoms): 8 s on 4 vCPUs (AMD EPYC).", "The learned potential PET-OMat, screening and relaxations of candidate slabs, 3 runs (at most 112 atoms): from 27 s (1 face) to 2.2 min (7 faces) on 16 vCPUs, summing to 3.3 min.", "r²SCAN relaxation in a fixed cell, 5 runs (cell with vacuum): from 17 s (15 atoms, 64 k-points, 4 steps) to 2.0 min (60 atoms, 24 k-points, 5 steps) on 16 vCPUs (AMD EPYC), summing to 4.6 min.", "r²SCAN single point, 4 runs: from 9 s (5 atoms, 2,016 k-points) to 38 s (5 atoms, 1,944 k-points) on 4 vCPUs (AMD EPYC), summing to 1.8 min.", "r²SCAN single point, 6 runs: from 21 s (10 atoms, 1,080 k-points) to 1.7 min (60 atoms, 45 k-points, cell with vacuum) on 16 vCPUs, summing to 5.1 min.", "Together these used 3.6 vCPU-hours.", "These runs were for 5 cuts of its faces together."]}}